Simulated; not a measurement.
{"formula": "Mg2HfO4", "space_group": "C2/m", "property": "point defect", "of": {"defect": "F on O's site", "site": ["O", "4i", 0.1628, 0, 0.3217]}, "method": {"name": "HSE06 supercell at one k-point, with the atoms held where r²SCAN left them after a search in PBEsol, and corrected for its size", "program": "VASP 6.6.1, with our DFT code for the band gap and the permittivities, and pydefect 0.10.1 for the correction"}, "notes": ["Only the nearest neighbours are listed, so longer bonds may be left out.", "The remaining notes are on the crystal's structure and ground state.", "The gap in r²SCAN is typically 20 to 30% too narrow, by our tests."], "caution": "Some of these results are doubtful; see the notes after them.", "values": {"host_band_gap_eV": 5.49, "stable_charges": [1, 0], "further_charges_may_be_stable": true, "transition_levels": [{"charges": "+1/0", "above_valence_band_eV": null, "below_conduction_band_eV": null}]}, "structure": {"cell": {"a": 10.979, "b": 3.302, "c": 5.133, "beta": 106.39}, "sites": [["Mg", "4i", 0.3538, 0, 0.4777], ["Hf", "2a", 0, 0, 0], ["O", "4i", 0.1628, 0, 0.3217], ["O", "4i", 0.4478, 0, 0.2057]], "relaxed_in": "r²SCAN", "starting_structure": "a calculated one from the Alexandria database"}, "ground_state": {"method": "r²SCAN", "program": "our DFT code", "energy_above_hull_meV_per_atom": 90, "magnetic_order": "none"}, "notes_on_the_results": {"notes": ["Charges from +1 to −1 were calculated, in a supercell of 63 atoms whose images lie 9.8 Å apart. There, at one mean-value k-point, away from Γ, VASP relaxed 13 defect structures with PBEsol, and then, with r²SCAN, the best at each charge that the defect held. A relaxation stops, often at its first step in the second functional, once it is predicted to gain under 4 meV more in the first or 8 meV in the second, and that gain is counted. One that runs out of steps may have up to 50 meV left. The size correction (after Kumagai and Oba) uses a static permittivity of 5.6 to 19.1 by axis. Of two sites it is on the one that is lowest at a charge of +1, by 0.13 eV in PBEsol. Its other charges were started only there, and on another site its levels may differ.", "VASP then ran HSE06 on two of the defect's structures and on the perfect cell, with the atoms held. Those are the states that were stable in r²SCAN or might become so, and the hybrid hasn't tested any other charge. The valence-band top is the perfect cell's highest level, moved by r²SCAN's step from its k-point to the true top, and the gap of 5.5 eV is HSE06's by our DFT code. These values leave out spin–orbit coupling, which hardly changes the ground state's gap.", "As the Fermi level rises through the gap, the defect's charge goes from +1 to 0. (+1/0) isn't settled: at a charge of 0, the study in r²SCAN, with self-interaction taken out, traps its electron, and the hybrid binds it less than that study does, and by under 0.6 eV if at all, on a structure from that study. It isn't known whether the defect can turn negative.", "Counting from the valence-band top, the study from r²SCAN's energies, in the same gap, has (+1/0) at 4.85 eV. That study's energy at a charge of 0 isn't plain r²SCAN's, whose self-interaction tends to spread a carrier. The trapped electron's energy is taken from its orbital, as calculated in the same structure without that carrier.", "At a charge of +1, it has 3 Mg at 2.05 to 2.13 Å and 1 Hf at 2.28 Å, where O had 3 Mg at 1.98 to 2.02 Å and 1 Hf at 2.06 Å.", "With self-interaction taken out, the study in r²SCAN traps an electron 0.63 eV from the conduction-band bottom, at a charge of 0. Methods can differ by half an eV or more on such a carrier, even on one structure.", "These further numbers aren't settled. A state at a charge of 0 isn't counted, since a carrier is bound less than in r²SCAN with its self-interaction taken out. If it is counted, then by HSE06's own states, at +1 and 0, (+1/0) lies 0.04 eV inside the conduction band.", "No starting structure put a second electron into the first one's distortion, so a state with two may lie lower than any here, which would deepen its level or add one.", "HSE06 often makes so wide a gap too narrow, by a few tenths of an eV or, in the widest, by over 2 eV, so levels may lie further from one edge or both than is given, and one just inside the true gap may be missed."], "on_the_method": {"known_error": "Twenty donors' levels were 0.13 eV from measured ones on average, but the eight deeper than 0.1 eV were 0.3 off and the worst 1.2."}}, "run_times": {"this_property": ["Our DFT code, r²SCAN single point (7 atoms, 120 k-points): 6 s on 4 vCPUs (AMD EPYC).", "Our DFT code, HSE06 single point with band energies (7 atoms, 72 k-points, bands at 1 k-point): 24 s on 16 vCPUs (AMD EPYC).", "Our DFT code, r²SCAN single point with band energies (7 atoms, 225 k-points, bands at 4 k-points): 8 s on 4 vCPUs (AMD EPYC).", "Our DFT code, r²SCAN DFPT Γ-point phonons, permittivity and Born charges with their ground state (7 atoms, 120 k-points, further k-points of its own for the field's response): 14 s on 16 vCPUs (AMD EPYC).", "pydefect, finite-size charge corrections, 16 runs: 2 to 4 s each on 4 vCPUs (AMD EPYC), summing to 47 s.", "Its runs, timed or not, include those on the perfect crystal, and the semilocal search for the defect's structures."]}}